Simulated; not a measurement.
{"formula": "Ni2Rh", "space_group": "C2/c", "property": "Bader charges", "method": {"name": "r²SCAN, with Bader's analysis of the density", "program": "our DFT code", "known_error": "In our tests on over 100 crystals, our DFT code's and VASP's mean charges of an element differed by 0.01 e in the median, and by about 0.3 e at most, in perchlorates, where our DFT code's match a calculation with all the electrons."}, "notes": ["A Bader charge is not an oxidation state: in a salt it's usually smaller, and in an alloy it also counts how the atoms share the space.", "Our own script averages the atoms' charges, and gives any maximum of the density on a bond between two like atoms of a non-metal or metalloid to those atoms.", "Electrons between the atoms, as in an electride, count as an atom's unless the density has a maximum there.", "The remaining notes are on the crystal's structure and ground state.", "r²SCAN can give a metal moments that are too large, or that the real one lacks, and can choose the wrong order."], "caution": "The crystal's structure or ground state is in some doubt; see the notes after the results.", "structure": {"cell": {"a": 4.424, "b": 7.653, "c": 4.458, "beta": 109.85}, "sites": [["Ni", "4e", 0, 0.0816, 0.25], ["Ni", "4e", 0, 0.7523, 0.25], ["Rh", "4e", 0, 0.4112, 0.25]], "relaxed_in": "r²SCAN", "starting_structure": "a calculated one from the Alexandria database"}, "values": {"mean_charges_e": {"Ni": 0.13, "Rh": -0.26}, "mean_basin_volumes_Å3": {"Ni": 10.6, "Rh": 14.4}}, "ground_state": {"method": "r²SCAN", "program": "our DFT code", "energy_above_hull_meV_per_atom": 4, "magnetic_order": "ferromagnetic"}, "notes_on_the_results": {"notes": ["The remaining notes are on the crystal's structure and ground state.", "The ground state leaves out spin–orbit coupling, which is strong on Rh, and can change or remove the moments, and with them the order and any gap."]}, "run_times": {"this_property": ["Our DFT code, r²SCAN single point with Bader charges (6 atoms, 11×11×11 k-mesh, spin-polarised): 97 s on 16 vCPUs (Intel Xeon)."]}}